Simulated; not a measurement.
{"formula": "HfV4W", "space_group": "F-43m", "property": "plasma frequency and Fermi velocity", "method": {"name": "r²SCAN", "program": "The DFT code and BoltzTraP2 26.3.1", "known_error": "In our tests on 28 metals, its plasma frequencies missed the measured ones by 13% in the median and were mostly too high, most of all in the magnets Fe and FeSn, at 1.7 and 2.6 times the measured."}, "notes": ["BoltzTraP2 interpolated the bands from 511 irreducible k-points. The sums over the Fermi surface are at 300 K, without spin–orbit coupling. The plasma frequency is Drude's, unscreened. All electrons are taken to have one mean free path λ, which isn't calculated. Correlations that make electrons heavier are left out.", "These are the figures of the magnetic order that is given, and can change much with that order."], "caution": "The crystal's structure or ground state is in some doubt; see the notes after the results.", "values": {"plasma_frequency_eV": 2.91, "rms_fermi_velocity_1e5_m_per_s": 1.59, "resistivity_times_mean_free_path_1e-16_ohm_m2": 11.1, "spin_polarisation_of_current_percent": 3}, "structure": {"cell": {"a": 7.113}, "sites": [["Hf", "4a", 0, 0, 0], ["V", "16e", 0.6254, 0.6254, 0.6254], ["W", "4c", 0.25, 0.25, 0.25]], "relaxed_in": "r²SCAN", "starting_structure": "a calculated one from the Alexandria database"}, "ground_state": {"method": "r²SCAN", "program": "dft", "energy_above_hull_meV_per_atom": 26, "magnetic_order": "ferromagnetic", "kind_of_order_is_decided_in_this_method": false}, "notes_on_the_results": {"notes": ["The mean plasma frequency is 2.09 eV for the majority spin and 2.03 eV for the minority spin, which add in squares. In these sums the two spins have 0.75 and 1.17 states per eV and atom, with root-mean-square velocities of 1.83 and 1.42 × 10⁵ m/s. With one relaxation time, the current's spin polarisation is 3%, in favour of the majority spin.", "The remaining notes are on the crystal's structure and ground state.", "DFT often gives a metal weak moments that the real one lacks, so this one's may not be real."]}, "run_times": {"this_property": ["r²SCAN single point with band energies, 2 runs (6 atoms, 1,024 k-points, spin-polarised): 36 s (bands at 35 k-points) and 43 s (bands at 84 k-points) on 4 vCPUs (AMD EPYC).", "r²SCAN single point with band energies, 5 runs (6 atoms, 1,024 k-points, spin-polarised): from 18 s (bands at 195 k-points) to 34 s (bands at 511 k-points) on 16 vCPUs (AMD EPYC), summing to 2.1 min.", "BoltzTraP2, band interpolation and Boltzmann transport, 4 runs (6 atoms): from 7 s (14 bands, 195 irreducible k-points) to 13 s (13 bands, 35 irreducible k-points) on 4 vCPUs (AMD EPYC), summing to 40 s.", "Together these used 42 vCPU-minutes."]}}